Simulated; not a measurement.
{"formula": "Fe3Rh", "space_group": "P4/mmm", "property": "magnetic ground state among collinear orders", "method": {"name": "r²SCAN", "program": "dft", "known_error": "On metals of V to Ni other than oxides and halides in our tests, it told rightly whether a magnet has a net moment or is an antiferromagnet in 82 of 96, made strong magnets' net moments 14% too large on average, and gave moments to 13 of 22 that have no magnetic order. Its competing phases and elements may have used any of our builds. Put on one zero, their energies agreed within 0.13 meV per atom in nine of ten, but about one magnetic run in fifty ended in another state."}, "notes": ["The moments are spins alone, and a site's is that within a sphere whose radius is about 0.4 of its atom's shortest bond.", "A label such as Fe1 counts that element's sites, in the structure's order.", "Moments that are too large can reverse the polarisation's sign, as they do in iron.", "r²SCAN puts the magnetic metals Cr, Fe and Co too low in energy beside many of their compounds, so one that has been made can seem unstable, most of all where that element is among its competing phases.", "In our tests r²SCAN made most magnetic metals' net moments too large, a few by over half. A weak moment can be several times too large, and even a large one may not be real."], "caution": "Some of these results are doubtful; see the notes after them.", "values": {"magnetic_order": "ferromagnetic", "kind_of_order_is_decided_in_this_method": true, "net_moment_μB_per_formula_unit": 9.63, "magnetisation_T": 2.22, "site_moments_μB": {"Fe1": 2.85, "Fe2": 3.13, "Rh": 0.97}, "spin_polarisation_at_fermi_level_percent": -35, "list_of_orders": [{"order": "parallel spins", "energy_meV_per_magnetic_atom": 0}, {"order": "spins opposed in 1/4 of the Fe1–Fe2 pairs at 2.54 Å, none of the Fe1–Fe1 pairs at 2.93 Å and 1/3 of the Fe2–Fe2 pairs at 2.93 Å", "energy_meV_per_magnetic_atom": 215}, {"order": "spins opposed in 1/4 of the Fe1–Fe2 pairs at 2.54 Å, half of the Fe1–Fe1 pairs at 2.93 Å and 1/3 of the Fe2–Fe2 pairs at 2.93 Å", "energy_meV_per_magnetic_atom": 225}, {"order": "spins opposed in all of the Fe1–Fe2 pairs at 2.54 Å, none of the Fe1–Fe1 pairs at 2.93 Å and none of the Fe2–Fe2 pairs at 2.93 Å", "energy_meV_per_magnetic_atom": 545}]}, "measured": ["Measured on Fe0.75Rh0.25 (alloy): saturation moment per atom 2.39 μB (0 K)."], "structure": {"cell": {"a": 4.153, "c": 2.927}, "sites": [["Fe", "1a", 0, 0, 0], ["Fe", "2e", 0, 0.5, 0.5], ["Rh", "1c", 0.5, 0.5, 0]], "relaxed_in": "r²SCAN", "starting_structure": "a guess, made by putting other elements into another crystal's structure, and relaxing or resizing it with learned potentials"}, "ground_state": {"method": "r²SCAN", "program": "dft", "energy_above_hull_meV_per_atom": 12}, "notes_on_the_results": {"notes": ["By their coarse meshes of k-points, the list's energies can be several meV off.", "The polarisation is averaged over about 0.1 eV, and is negative since it favours the minority spin.", "The crystal lies 12 meV per atom above another structure of this formula, one from Alexandria in space group P4/mmm too but with its atoms arranged differently.", "This is the lowest state found from 12 collinear starts. The list's distances and energies, per Fe, are from rougher runs with fewer k-points, on the structure relaxed from parallel spins. With the two compared states relaxed and with the full k-points, the best other state lies 204 meV per Fe higher. The list leaves out further states, from +305 up.", "The ground state leaves out spin–orbit coupling, which is strong on Rh, and can change or remove the moments, and with them the order and any gap."]}}